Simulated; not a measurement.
{"formula": "Zr6VGa2", "space_group": "P-62m", "property": "magnetic ordering temperature, exchange couplings and magnons", "method": {"name": "r²SCAN linear response, with a classical Monte Carlo", "program": "The DFT code and UppASD 6.0.2"}, "notes": ["The spins are turned slightly, with all the electrons free to relax, and the energy is mapped on E = −Σ J e·e over pairs of unit vectors, so a positive J favours parallel spins.", "The model leaves out anisotropy, which can hold a collinear order against a small gain.", "The Curie–Weiss temperature is much rougher than an ordering temperature, and can have the wrong sign where couplings compete.", "A coupling's neighbours are the number of such pairs that an atom of its first site has, on average.", "An element's sites are numbered as they come in the structure.", "The remaining notes are on the crystal's structure and ground state.", "r²SCAN can give a metal moments that are too large, or that the real one lacks, and can choose the wrong order."], "caution": "Some of these results are doubtful; see the notes after them.", "values": {"curie_temperature_K": null, "mean_field_temperature_K": null, "curie_weiss_temperature_K": 142, "model_keeps_the_order": false, "magnon_bandwidth_meV": null, "mean_spins_by_hirshfeld_partitioning_μB": {"V": 1.13}, "chief_couplings": [{"pair": "V–V", "distance_Å": 4.0, "neighbours": 2, "J_meV": 0.24}, {"pair": "V–V", "distance_Å": 7.35, "neighbours": 6, "J_meV": 4.78}, {"pair": "V–V", "distance_Å": 8.0, "neighbours": 2, "J_meV": 2.56}, {"pair": "V–V", "distance_Å": 8.36, "neighbours": 12, "J_meV": 0.51}, {"pair": "V–V", "distance_Å": 10.86, "neighbours": 12, "J_meV": 0.37}, {"pair": "V–V", "distance_Å": 11.99, "neighbours": 2, "J_meV": -1.12}, {"pair": "V–V", "distance_Å": 12.72, "neighbours": 6, "J_meV": -0.44}]}, "structure": {"cell": {"a": 7.346, "c": 3.998}, "sites": [["Zr", "3f", 0.4147, 0, 0], ["Zr", "3g", 0.7534, 0, 0.5], ["V", "1a", 0, 0, 0], ["Ga", "2d", "1/3", "2/3", 0.5]], "relaxed_in": "r²SCAN", "starting_structure": "a calculated one from the Alexandria database"}, "ground_state": {"method": "r²SCAN", "program": "dft", "energy_above_hull_meV_per_atom": 63, "magnetic_order": "ferrimagnetic", "kind_of_order_is_decided_in_this_method": false}, "notes_on_the_results": {"notes": ["In this calculation it is a metal. The moments on Zr1 (0.37 μB) and Zr2 (0.23 μB) count as induced, and not as spins. Induced moments are by Hirshfeld's partitioning. The spins of V are given the atoms' own moments, by Hirshfeld's partitioning, since the DFT code's figure for the moment that turns with each is much smaller, or of the other sign. The magnons depend on that choice, and are rough.", "All of one atom's couplings add up to: V +36.7 meV. The model fades them out between 12 and 24 Å, and each sum is of the faded ones, though the chief couplings are given whole.", "Cooled in UppASD, the model ends in another collinear order, 1.3 meV per spin below this order. That gain is 6.5% of the cooled state's energy. In that state the V–V pairs at 8.36 Å that are parallel in this order have a mean cosine of −1.00, and the V–V pairs at 14.07 Å that are parallel in this order have a mean cosine of −1.00.", "In a classical Monte Carlo (UppASD) the cooled state orders at 123 K, against 152 K in mean field. Since that state isn't the collinear order that was calculated, neither of its temperatures is given as a value. Couplings from small turns may not hold so far from the calculated order, so they suggest only that turning some spins would lower it. Moments this small change their size as they turn, which the model leaves out, so the temperatures may be wrong by a factor of two or more.", "The response is on a k-mesh of 637 points, with a smearing of 0.1 eV.", "A metal's distant couplings converge slowly. In our test on 142 metals of up to 16 atoms, by the force theorem, a k-mesh 1.5 times as fine, with the couplings faded out by 36 Å, changed the mean-field temperature by a median 1%. It changed those stiffnesses and magnon speeds that we would give as values by a median 3%, and one in ten by over 14%, and it reversed the order's stability against small turns in 9 of the metals.", "The remaining notes are on the crystal's structure and ground state.", "The magnetic order is undecided, since the lowest states are too close to rank with confidence."]}, "run_times": {"this_property": ["r²SCAN single point (9 atoms, 112 k-points, spin-polarised, light settings): 20 s on 4 vCPUs (AMD EPYC).", "r²SCAN single point with exchange couplings (9 atoms, 637 k-points, spin-polarised): 10 min on 16 vCPUs (Intel Xeon).", "UppASD, classical Heisenberg Monte Carlo temperature scan with the model's ground state (1 spin and 156 couplings per cell, supercells of some thousands of spins): 3.3 min on 2 vCPUs (AMD EPYC).", "Together these used 2.9 vCPU-hours."]}}